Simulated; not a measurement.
{"series": "Capture at the levels of Os_Ti in rutile TiO₂", "what_changes": "the charge", "about": "These values are gathered from the members' own records, and the series may have further members that aren't given here. A pair of members is compared in the methods that have both. The methods disagree on it if two put it in opposite orders, each by more than any stated margin, and it's otherwise too close to tell if one is within that margin. Signs are counted likewise. A percentage is null where the mean size is within the margin. Agreement between methods doesn't show that they're right.", "quantities": [{"quantity": "the level above the valence band, in eV", "methods_and_checks": ["DFT, in supercells of 120 to 224 sites, with the screened hybrid HSE06, r²SCAN with 1/ε∞ of exact exchange (DD-r²SCAN), the middle-range hybrid HISS and plain r²SCAN. Each has its own band edges and its own curves, along the line between the two charges' minima. A small v is a vacancy. HSE06's levels passed their lab check, missing 55 measured ones, mostly in Si, Ge and GaN, by 0.13 eV on average (10% of the gap), while HISS's and r²SCAN's failed it. HSE06's differences within a host missed by 0.14 eV, nearly their own mean size, its only three in oxides were about 0.4 eV too shallow, and no gate oxide or silicon nitride was checked."], "members": [{"member": "(+4/+3)", "note": "Its own record has further notes.", "HSE06": 0.7, "DD-r²SCAN": 0.75, "HISS": 0.78, "r²SCAN": 0.35}, {"member": "(+3/+2)", "note": "Its own record has further notes.", "HSE06": 1.19, "DD-r²SCAN": 1.2, "r²SCAN": 0.77}, {"member": "(+2/+1)", "note": "Its own record has further notes.", "DD-r²SCAN": 1.28, "HISS": 1.44, "r²SCAN": 0.84}, {"member": "(+1/0)", "note": "Its own record has further notes.", "HSE06": 2.33, "DD-r²SCAN": 2.4, "HISS": 2.76, "r²SCAN": 1.69}, {"member": "(0/-1)", "note": "Its own record has further notes.", "HSE06": 2.76, "DD-r²SCAN": 2.81, "HISS": 3.37, "r²SCAN": 1.98}, {"member": "(-1/-2)", "note": "Its own record has further notes.", "HSE06": 3.04, "DD-r²SCAN": 3.07, "HISS": 3.87, "r²SCAN": 2.08}]}, {"quantity": "the mean of the two charges' relaxation energies, in eV", "methods_and_checks": ["DFT, in supercells of 120 to 224 sites, with the screened hybrid HSE06, r²SCAN with 1/ε∞ of exact exchange (DD-r²SCAN), the middle-range hybrid HISS and plain r²SCAN. Each has its own band edges and its own curves, along the line between the two charges' minima. A small v is a vacancy. These missed their lab check: 20 in HSE06, mostly in GaN, were too large by 0.17 eV on average (53% of their mean), as an offset and not a factor, though changes within a host were good to 28%."], "members": [{"member": "(+4/+3)", "note": "Its own record has further notes.", "HSE06": 0.82, "DD-r²SCAN": 0.79, "HISS": 0.92, "r²SCAN": 0.67}, {"member": "(+3/+2)", "note": "Its own record has further notes.", "HSE06": 0.77, "DD-r²SCAN": 0.74, "HISS": 0.86, "r²SCAN": 0.63}, {"member": "(+2/+1)", "note": "Its own record has further notes.", "HSE06": 0.84, "DD-r²SCAN": 0.8, "HISS": 0.95, "r²SCAN": 0.66}, {"member": "(+1/0)", "note": "Its own record has further notes. r²SCAN's rests on an extended curve.", "HSE06": 0.9, "DD-r²SCAN": 0.86, "HISS": 0.94, "r²SCAN": 0.76}, {"member": "(0/-1)", "note": "Its own record has further notes. r²SCAN's rests on an extended curve.", "HSE06": 0.64, "DD-r²SCAN": 0.6, "HISS": 0.76, "r²SCAN": 0.45}, {"member": "(-1/-2)", "note": "Its own record has further notes.", "HSE06": 0.49, "DD-r²SCAN": 0.46, "HISS": 0.59, "r²SCAN": 0.38}], "agreement": {"margin": 0.03, "all methods": {"on_each_member's_sign": {"agree": 6, "disagree": 0}, "on_each_pair's_order": {"agree": 11, "disagree": 0}}, "DD-r²SCAN against HSE06": {"on_each_member's_sign": {"agree": 6, "disagree": 0}, "on_each_pair's_order": {"agree": 14, "disagree": 0}, "mean_difference": -0.035, "mean_absolute_difference_as_percent_of_the_mean_size": 4.7, "mean_absolute_difference_in_changes_between_members_as_percent_of_their_mean_size": 3.3}, "HISS against HSE06": {"on_each_member's_sign": {"agree": 6, "disagree": 0}, "on_each_pair's_order": {"agree": 12, "disagree": 0}, "mean_difference": 0.0933, "mean_absolute_difference_as_percent_of_the_mean_size": 12.6, "mean_absolute_difference_in_changes_between_members_as_percent_of_their_mean_size": 17.0}, "r²SCAN against HSE06": {"on_each_member's_sign": {"agree": 6, "disagree": 0}, "on_each_pair's_order": {"agree": 13, "disagree": 0}, "mean_difference": -0.152, "mean_absolute_difference_as_percent_of_the_mean_size": 20.4, "mean_absolute_difference_in_changes_between_members_as_percent_of_their_mean_size": 19.6}}}, {"quantity": "the classical barrier to capturing an electron, in eV, where the level is in the gap and the curves give one under 2.5", "methods_and_checks": ["DFT, in supercells of 120 to 224 sites, with the screened hybrid HSE06, r²SCAN with 1/ε∞ of exact exchange (DD-r²SCAN), the middle-range hybrid HISS and plain r²SCAN. Each has its own band edges and its own curves, along the line between the two charges' minima. A small v is a vacancy. These missed their lab check: half of 16 in HSE06 were 0.12 to 2.3 eV where the measured activation energy is under 0.09, so a high one doesn't show that the real capture is slow."], "members": [{"member": "(+4/+3)", "note": "Its own record has further notes. HSE06's, DD-r²SCAN's and r²SCAN's rest on an extended curve."}, {"member": "(+3/+2)", "note": "Its own record has further notes. HSE06's, DD-r²SCAN's, HISS's and r²SCAN's rest on an extended curve."}, {"member": "(+2/+1)", "note": "Its own record has further notes."}, {"member": "(+1/0)", "note": "Its own record has further notes. HSE06's, DD-r²SCAN's, HISS's and r²SCAN's rest on an extended curve.", "HSE06": 0.02, "DD-r²SCAN": 0.02, "HISS": 0.06, "r²SCAN": 0.01}, {"member": "(0/-1)", "note": "Its own record has further notes. HSE06's, DD-r²SCAN's, HISS's and r²SCAN's rest on an extended curve.", "HSE06": 0.0, "DD-r²SCAN": 0.0, "HISS": 0.0, "r²SCAN": 0.02}, {"member": "(-1/-2)", "note": "Its own record has further notes.", "HSE06": 0.01, "DD-r²SCAN": 0.0, "HISS": 0.03, "r²SCAN": 0.04}]}, {"quantity": "the classical barrier to capturing a hole, in eV, where the level is in the gap and the curves give one under 2.5", "methods_and_checks": ["DFT, in supercells of 120 to 224 sites, with the screened hybrid HSE06, r²SCAN with 1/ε∞ of exact exchange (DD-r²SCAN), the middle-range hybrid HISS and plain r²SCAN. Each has its own band edges and its own curves, along the line between the two charges' minima. A small v is a vacancy. These missed their lab check: half of 16 in HSE06 were 0.12 to 2.3 eV where the measured activation energy is under 0.09, so a high one doesn't show that the real capture is slow."], "members": [{"member": "(+4/+3)", "note": "Its own record has further notes.", "HSE06": 0.0, "DD-r²SCAN": 0.0, "HISS": 0.01, "r²SCAN": 0.04}, {"member": "(+3/+2)", "note": "Its own record has further notes. r²SCAN's rests on an extended curve.", "HSE06": 0.05, "DD-r²SCAN": 0.07, "HISS": 0.05, "r²SCAN": 0.01}, {"member": "(+2/+1)", "note": "Its own record has further notes. HSE06's, DD-r²SCAN's, HISS's and r²SCAN's rest on an extended curve.", "HISS": 0.07, "r²SCAN": 0.02}, {"member": "(+1/0)", "note": "Its own record has further notes."}, {"member": "(0/-1)", "note": "Its own record has further notes."}, {"member": "(-1/-2)", "note": "Its own record has further notes. HSE06's is over 2.5."}]}]}